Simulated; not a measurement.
{"formula": "Cd4TeSeS2", "space_group": "I-42m", "property": "spin–orbit splittings at the band edges", "method": {"name": "r²SCAN with spin–orbit coupling", "program": "dft", "known_error": "In our tests on 11 semiconductors with no atom heavier than tellurium, r²SCAN's split-off energies were typically 5% under the measured ones (in Carrier and Wei, arXiv:cond-mat/0403409), while its gaps are usually too narrow, and its spin splittings have had only one test against measurement (Sakano et al., arXiv:1205.3005)."}, "notes": ["The bands, and so the gap, were made self-consistent with spin–orbit coupling, with no atom moved.", "The remaining notes are on the crystal's structure and ground state.", "Without spin–orbit coupling, a narrow gap in r²SCAN+rVV10 of a compound of Sb, Te, Hg or Tl can be too wide as well as too narrow.", "With spin–orbit coupling a gap in r²SCAN+rVV10 is usually too narrow, so it needn't be nearer the real one than the gap without."], "structure": {"cell": {"a": 6.087, "c": 12.115}, "sites": [["Cd", "8i", 0.2391, 0.2391, 0.3644], ["Te", "2a", 0, 0, 0], ["Se", "2b", 0, 0, 0.5], ["S", "4d", 0, 0.5, 0.25]], "relaxed_in": "r²SCAN+rVV10", "starting_structure": "a calculated one from the Alexandria database"}, "values": {"r²SCAN_gap_without_the_coupling_eV": 1.14, "r²SCAN_gap_with_the_coupling_eV": 1.0, "valence_top_at": "Γ", "conduction_bottom_at": "Γ", "valence_split_off_energy_eV": 0.38, "valence_spin_splitting_meV": 0, "valence_spin_splitting_coefficient_α_eV_Å": "under 0.05", "conduction_spin_splitting_meV": 0, "conduction_spin_splitting_coefficient_α_eV_Å": "under 0.05"}, "ground_state": {"method": "r²SCAN+rVV10", "program": "dft", "energy_above_hull_meV_per_atom": 24, "magnetic_order": "none"}, "notes_on_the_results": {"notes": ["Without the coupling, the valence edge at Γ has three levels within 104 meV. With it, the second pair of levels there lies 93 meV lower than the first, and the third 435 meV lower. That fits one threefold level which the crystal field has split, with a split-off energy of 379 meV, though the levels' orbitals weren't examined.", "Without the coupling, the conduction edge isn't a threefold level that lies clear of the other bands, so it gets no split-off energy.", "Spins at the valence edge: the band's two branches lie within 1 meV of each other. Near Γ they have no splitting that is linear in k, or one with a coefficient under 0.05 eV Å.", "Spins at the conduction edge: the band's two branches lie within 1 meV of each other. Near Γ they have no splitting that is linear in k, or one with a coefficient under 0.05 eV Å."]}, "run_times": {"this_property": ["r²SCAN single point, 2 runs (8 atoms): 5 s (75 k-points) and 13 s (200 k-points) on 4 vCPUs (AMD EPYC).", "r²SCAN single point with band energies, 2 runs (8 atoms, 75 k-points): 8 s (bands at 3 k-points) and 19 s (bands at 49 k-points) on 4 vCPUs (AMD EPYC).", "r²SCAN+SOC single point with band energies (8 atoms, 75 k-points, with a search for the band edges): 45 s on 16 vCPUs (AMD EPYC).", "Together these used 15 vCPU-minutes."]}}